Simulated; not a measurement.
{"formula": "Na3SbO3", "space_group": "I-43m", "property": "point defect", "of": {"defect": "interstitial O"}, "method": {"name": "r²SCAN supercell at one k-point, searched from several starting structures in PBEsol, relaxed in VASP, given its energies by single points in our DFT code, corrected for its size, and set against HSE06's band edges", "program": "VASP 6.6.1 for the supercells' structures, with our DFT code for their energies, our DFT code for the band edges and the permittivity, and pydefect 0.10.1 for the correction", "known_error": "This sort of defect wasn't checked systematically, but donors' levels deeper than 0.1 eV were 0.4 eV from measured ones on average, and anion vacancies' 0.6 eV, and localised holes were up to 0.8 eV too deep; formation energies were 0.5 eV off for Schottky and Frenkel pairs, nearly all in halides, and a like calculation of neutral oxygen vacancies was 0.8 eV off. All those tests but the oxygen vacancies' had VASP's energies for the supercells, and not our DFT code's. The cells weren't relaxed again in our DFT code, which would usually change the energies only slightly."}, "notes": ["Only its likeliest places were calculated, so a lower one may have been missed. Only the nearest neighbours are listed, so longer bonds may be left out. HSE06 often makes so wide a gap too narrow, by a few tenths of an eV or, in the widest, by over 2 eV, so levels may lie further from one edge or both than is given, and one just inside the true gap may be missed. The edges' error also passes into the formation energies of charged states, and of those with a shallow or localised carrier.", "The remaining notes are on the crystal's structure and ground state.", "The gap in r²SCAN is typically 20 to 30% too narrow, by our tests."], "caution": "Some of these results are doubtful; see the notes after them.", "values": {"host_band_gap_eV": 4.08, "stable_charges": null, "transition_levels": [{"charges": "+2/+1", "above_valence_band_eV": null, "below_conduction_band_eV": null}, {"charges": "+1/0", "above_valence_band_eV": null, "below_conduction_band_eV": null}, {"charges": "0/-1", "above_valence_band_eV": null, "below_conduction_band_eV": null}, {"charges": "-1/-2", "above_valence_band_eV": 3.23, "below_conduction_band_eV": 0.86, "kind": "hole localised at the defect"}], "formation_energy_with_fermi_level_at_valence_band_top_eV": {"+2": 1.42, "+1": null, "0": 1.9, "-1": 3.82, "-2": 7.05}, "formation_energy_with_fermi_level_in_mid_gap_eV": 1.78, "growth_for_these_energies": {"favours_the_defect": "most", "chemical_potentials_from_elements_at_0_K_eV": {"O": -2.73}, "in_equilibrium_with": ["solid Na₃SbO₄ from the Materials Project"]}, "opposite_growth": {"chemical_potentials_from_elements_at_0_K_eV": {"O": -3.2}, "in_equilibrium_with": ["solid Na₃Sb from the Materials Project"], "adds_to_formation_energy_eV": 0.48}, "unpaired_electrons": {"+2": 0, "0": 0, "-1": 1, "-2": 0}}, "structure": {"cell": {"a": 9.465}, "sites": [["Na", "24g", 0.1216, 0.1216, 0.3972], ["Sb", "8c", 0.3547, 0.3547, 0.3547], ["O", "24g", 0.1304, 0.1304, 0.6486]], "relaxed_in": "r²SCAN", "starting_structure": "a calculated one from the Materials Project"}, "ground_state": {"method": "r²SCAN", "program": "our DFT code", "energy_above_hull_meV_per_atom": 0, "magnetic_order": "none"}, "notes_on_the_results": {"notes": ["Charges from +4 to −2 were calculated, in a supercell of 56 atoms whose images lie 9.5 Å apart. There, at one mean-value k-point, away from Γ, VASP relaxed 23 defect structures with PBEsol, and then, with r²SCAN, the best at each charge that the defect held. A relaxation stops, often at its first step in the second functional, once it is predicted to gain under 4 meV more in the first or 8 meV in the second, and that gain is counted. One that runs out of steps may have up to 50 meV left. The size correction (after Kumagai and Oba) uses a static permittivity of 6.5.", "Aligned by the mean electrostatic potential, HSE06's valence-band top lies 0.44 eV below r²SCAN's, and its conduction-band bottom 0.24 eV above r²SCAN's, whose gap is 3.40 eV with the supercell's settings. These values leave out spin–orbit coupling, which narrows the ground state's gap by 0.05 eV. Unless it is said below, a deep level stays put while those edges move, so its depth changes by that edge's shift.", "The formation energies and levels are from single points in our DFT code with r²SCAN, at the same k-point, on the structures that VASP relaxed: the perfect cell's and the defect's at charges of +2, +1, 0, −1 and −2, and also as the trapped hole distorts it. The elements' energies are our DFT code's too, as the chemical potentials are. The structures, the spins, the orbitals that decide which states count and the relaxation that follows a capture are VASP's. So are r²SCAN's own gap and band edges above, and the energy by which the perfect crystal traps a carrier, which therefore compares only roughly with the energies here.", "The level (+1/0) isn't settled: at a charge of +1, its electron might trap itself in so polar a crystal, and no distortion that would trap it was calculated. Whatever that state's energy, the charges +2 and 0 cross 0.24 eV above the valence-band top and 3.85 eV below the conduction-band bottom. The charge of 0 may not be stable at all, since the state at a charge of +1 may lie lower. The level (0/−1) isn't settled, since if the localised hole comes out too deep, it comes out too near the valence band. The crossing (0/−2) doesn't depend on that, and lies 2.58 eV above the valence-band top. At the level (−1/−2) the hole is localised on a pair of O that were 4.62 Å apart. Its energy is taken from the orbital that it empties, in the distorted cell with that orbital filled, since r²SCAN would spread it out, and moves with the valence-band top from r²SCAN to HSE06. In our tests holes that spread this far over their neighbours came out 0.2 to 0.3 eV too deep in a cell of the usual size.", "At a charge of −2, it has 3 Na at 2.28 to 2.35 Å and 3 Sb at 2.30 to 2.64 Å. At a charge of 0, it has 1 Sb at 1.87 Å and 3 Na at 2.43 to 2.48 Å. At a charge of +2, it has 2 Sb at 1.96 Å. At a charge of −1 the defect has the localised hole. It is shared by two O, which close from 4.62 to 4.09 Å and hold 27% of its orbital each. A bond breaks between one O and one Sb, which part from 2.30 to 2.80 Å.", "From its element at 0 K, whatever else that would form, it costs 2.72 eV less.", "The following capture's numbers are only for information, and aren't settled, since the carrier is loosely trapped, and in GaN such a one's emission came out 0.8 eV too low. At a charge of −1 the defect can capture an electron from the conduction-band bottom, which frees 0.86 eV. The atoms then move, and give 0.69 eV to phonons, so the emission peaks at 0.17 eV. Of that relaxation, 0.27 eV is the correction for the cell's size, mostly for the ions' polarisation beyond it. The motion and its forces are only those within the cell. By the forces that set off that motion, the phonons' mean energy is 46 meV, and so the Huang–Rhys factor is 15. That makes the band 0.42 eV wide at half its height in the cold, and 0.50 eV at 300 K. The two states' parabolas cross 0.01 eV up, which is the classical barrier to capture without light. Any error in HSE06's gap passes into these energies.", "These further numbers aren't settled. A state at a charge of +1 isn't counted, since this method can't put a further, loosely held hole on the same footing as the trapped first one. If it is counted, then by r²SCAN's own states, at +2, +1, 0, −1 and −2, without the trapped one, (+2/+1) lies 0.00 eV above the valence-band top, and (+1/0) lies 0.48 eV above the valence-band top.", "There is only a bound on the energy at a charge of +1, so the levels on either side aren't settled. By this method a hole also traps itself in the perfect crystal, by 0.45 eV, so no more than the rest of its depth binds it to the defect.", "These numbers aren't settled, and are only for information. The charges that came out stable are +2, 0, −1 and −2. With the Fermi level at the valence-band top, the formation energy came out at 5.25 eV or less at a charge of +1. A bound isn't a run's energy, but that of the next charge with a weakly bound carrier added. Counted from the valence-band top, the runs put the level (+2/0) at 0.24 eV and the level (0/−1) at 1.93 eV.", "O₂ is taken as no richer than at 1000 K and 1 bar, and all else is at 0 K. With the Fermi level less than 0.56 eV below the conduction-band bottom its energy is below zero, so it would form until it had pushed the Fermi level back."]}, "run_times": {"this_property": ["Our DFT code, HSE06 single point with band energies (28 atoms, 3×3×3 k-mesh, bands at 2 k-points): 69 s on 16 vCPUs (AMD EPYC).", "Our DFT code, r²SCAN single point with band energies (28 atoms, 4×4×4 k-mesh, bands at 4 k-points): 17 s on 4 vCPUs (AMD EPYC).", "Our DFT code, r²SCAN DFPT Γ-point phonons, permittivity and Born charges with their ground state (28 atoms, 3×3×3 k-mesh, further k-points of its own for the field's response): 50 s on 16 vCPUs (AMD EPYC).", "pydefect, finite-size charge corrections, 29 runs: 2 to 6 s each on 4 vCPUs (AMD EPYC), summing to 71 s.", "Our DFT code, r²SCAN single point, 7 runs (1 k-point): from 13 s (57 atoms, charged cell) to 35 s (57 atoms, spin-polarised, charged cell) on 4 vCPUs (Intel Xeon), summing to 2.5 min.", "Our DFT code, r²SCAN single point with band energies (28 atoms, 4×4×4 k-mesh, bands at 12 k-points): 23 s on 4 vCPUs (Intel Xeon).", "Its runs, timed or not, include those on the perfect crystal, and any on an element, but not those behind its hull of competing phases."]}}